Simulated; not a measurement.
{"formula": "CoC6O2N6H8", "space_group": "C2/m", "property": "lattice thermal conductivity", "of": {"temperature_K": 300}, "method": {"name": "the phonons' Boltzmann equation with three-phonon, four-phonon and isotope scattering but none by spins, and wave-like tunnelling between branches, on forces from r²SCAN+rVV10", "program": "The DFT code, phono3py 4.13 and FourPhonon 1.3, with our own scripts for the force constants", "known_error": "In our tests near 300 K, some in PBEsol, crystals that were too anharmonic for this method or had imaginary modes came out at 0.3 to 4 times the measured value."}, "notes": ["The forces are those of the ferromagnetic state that was calculated, at 0 K. Heat that the spins carry is left out, and so is their scattering of phonons. That scattering would lower the lattice's part, above all where the spins are disordered. In our test at 300 K, MnF₂, MnO and MnTe, and NiO and Fe₂O₃ with a U, came out at 0.7 to 1.4 times their measured conductivities, but Cr₂O₃ at 3.4 times.", "An element's sites are numbered in the order in which the structure lists them.", "Wavevectors q are in the reciprocal axes of the conventional cell.", "The remaining notes are on the crystal's structure and ground state.", "Without a U, the gap in r²SCAN+rVV10 of a compound with moments on an open d shell can be several times too narrow.", "r²SCAN+rVV10 can choose the wrong magnetic order, or give one to a crystal that really has none."], "caution": "Some of these results are doubtful; see the notes after them.", "values": {"conductivity_W_per_m_K": null}, "structure": {"cell": {"a": 11.84, "b": 7.31, "c": 6.358, "beta": 120}, "sites": [["Co", "2a", 0, 0, 0], ["C", "4i", 0.23, 0, 0.8824], ["C", "8j", 0.0838, 0.3456, 0.3516], ["O", "4i", 0.1853, 0, 0.0535], ["N", "4i", 0.3763, 0, 0.5326], ["N", "8j", 0.0533, 0.2012, 0.2634], ["H", "4i", 0.1444, 0, 0.7016], ["H", "4i", 0.2581, 0, 0.222], ["H", "8j", 0.2119, 0.3774, 0.0946]], "relaxed_in": "r²SCAN+rVV10", "starting_structure": "a measured one from the Crystallography Open Database"}, "ground_state": {"method": "r²SCAN+rVV10", "program": "dft", "energy_above_hull_meV_per_atom": 290, "magnetic_order": "ferromagnetic", "kind_of_order_is_decided_in_this_method": false}, "notes_on_the_results": {"notes": ["The conductivity isn't settled, since at 300 K the calculated widths of its phonons are on average 73.8% of their frequencies, counting none as over 100%, and we trust this perturbation theory only up to 8%. Without four-phonon scattering, whose calculated rates are unsure once they are so high, the mean width would be 8.9%. The fitted force constants give no imaginary phonon.", "The mesh of phonons is too coarse for it. Much of the heat would pass by tunnelling between modes, which this method overestimates in a crystal of weakly bound layers, chains or molecules. The solution itself came to 3.74 W/(m K), as a mean over directions. That and the figures below may be far off, and count as no values. In our tests, crystals that were too anharmonic mostly came out at 0.4 to 0.9 times their measured conductivities, but CuI at 4 times. The force constants were fitted to the forces in 70 randomly displaced supercells, with Born charges found by perturbation theory with PBEsol+U, on the crystal as relaxed in that, with a U of 3.32 eV on Co.", "By direction, the solution came to 2.21 W/(m K) along a, 5.71 along b and 2.39 along c, and its principal values are 1.84, 3.68 and 5.71. The lowest lies 27° from a. The lowest isn't settled, since much of it is tunnelling between modes, which this method overestimates across weakly bound layers or chains. The middle principal value, 3.68, may be too high, since 100% of it is tunnelling between modes, which this method overestimates across weakly bound chains or molecules.", "The heat capacity is 1.98 MJ/(m³ K). In displacements as large as classical thermal motion's, the cubic forces are 16% of the harmonic ones. The strongest bonds set that figure, which says little of a loosely held atom. Over all the modes, most of which carry little heat, the phonons' widths are on average 73.8% of their frequencies, and would be 8.9% without four-phonon scattering. Four-phonon collisions make 77% of the scattering of those that carry the heat.", "Half of the heat is carried by phonons below 43 cm⁻¹, and nine tenths below 268, in a spectrum that reaches 3364 and whose widest gap runs from 1511 to 2241. Half is carried by free paths of over 0.54 nm, in modes that hold 0.19% of the heat capacity. Half is carried by phonons that are faster than 2.7 km/s, and half by those that live longer than 0.16 ps. These medians follow whichever modes still carry the heat, so more scattering can raise them.", "By frequency, in steps of 50 cm⁻¹ from zero, the shares of the heat are 61, 8, 3, 2, 14 and 10%, with 3% above 300. By branch, counted from the lowest at each wavevector, the first 6 carry 2, 27, 5, 34, 0 and 0%, and the other 63 together 31%.", "These are the 8 modes with the largest shares of the heat on this mesh of 294 wavevectors, each with its number of equivalent wavevectors, its frequency, speed and lifetime, and their joint share: branch 2 at q = (1/3, 0, −1/7), ×2, 16 cm⁻¹, 2.7 km/s, 2.3 ps, 20.2%; branch 4 at q = (1/3, 0, −1/7), ×2, 38 cm⁻¹, 3.5 km/s, 1.1 ps, 17.0%; branch 4 at q = (1/3, 1/7, −1/7), ×4, 48 cm⁻¹, 4.3 km/s, 0.13 ps, 4.5%; branch 2 at q = (1/3, 0, 0), ×2, 28 cm⁻¹, 2.6 km/s, 0.51 ps, 4.1%; branch 4 at q = (0, 0, 1/7), ×2, 43 cm⁻¹, 4.7 km/s, 0.15 ps, 3.8%; branch 4 at q = (0, 1/7, 0), ×2, 44 cm⁻¹, 5.9 km/s, 0.11 ps, 2.8%; branch 4 at q = (0, 1/7, 1/7), ×4, 55 cm⁻¹, 4.4 km/s, 0.04 ps, 1.4%; branch 3 at q = (0, 1/7, 3/7), ×4, 47 cm⁻¹, 5.0 km/s, 0.04 ps, 1.3%. The modes nearest Γ also stand for the longer waves that the mesh misses, so their shares, and those of the lowest frequencies, depend on the mesh. The four-phonon rates are sampled at random, so the lifetime and share of a mode that is scattered mostly that way can be far off.", "It would be 13% higher without four-phonon scattering, the same with one isotope of each element, and the same by relaxation times, which treat every collision as resisting the flow. Tunnelling between modes gives 99% of it, or 3.7 W/(m K), which is left out of the shares of the heat above. In grains of 100 nm, whose walls scatter every phonon, it is 3.74 W/(m K), or 100% as much. That includes 3.7 W/(m K) of tunnelling, which was calculated again with the walls' scattering added to the modes' widths. Of the heat in those grains, tunnelling aside, half is carried below 44 cm⁻¹ and nine tenths below 269, and the lowest three branches carry 33%. Tunnelling isn't calculated again for the mean values without four-phonon scattering and with one isotope of each element, but is held at 3.7 W/(m K).", "By the fitted force constants, the lowest optical mode at Γ is 28 cm⁻¹, with 51% of its kinetic energy on O and 34% on N (34% on N2); and the lowest mode of the waves that double the cell, at q = (0, 0, 1/2), is 20 cm⁻¹, moving the atoms mostly along b, with 36% of its kinetic energy on N (24% on N2 and 12% on N1), 27% on Co, 21% on C (21% on C2) and 16% on O. Under 40 cm⁻¹ the fit can be off by tens of cm⁻¹, and can hide a weak instability. A mode can be low because its atoms are heavy, so these shares needn't show which atom is held most loosely.", "At 300 K its phonons are strongly damped. Heat then also shifts their frequencies, which is left out, and can change the value by a third or more. The widths and the four-phonon share may be too high, and the conductivity too low, since the crystal has stiff bonds, with phonons up to 3364 cm⁻¹, and where such bonds swing, as in a molecular ion, this method can overstate four-phonon scattering. Hydrogen's zero-point motion is large, and its effect on the force constants is left out. In our test, r²SCAN gave LiH 1.5 times its measured conductivity, and NaH 3 times a pressed pellet's.", "Its harmonic spectrum, by frozen waves, leaves it unsettled whether any mode is imaginary. The lowest came out at 22i cm⁻¹ at Γ.", "The remaining notes are on the crystal's structure and ground state.", "Its volume ends 6% smaller than in the measured structure from which it began. The calculation leaves out thermal and zero-point expansion.", "The magnetic order is undecided, since the lowest states are too close to rank with confidence.", "The gap depends on the order: in r²SCAN+rVV10 and on the same k-points, another state, with opposed spins and no net moment, has a gap that is 0.27 eV wider."]}, "run_times": {"this_property": ["Drawing of randomly displaced supercells: 3 s on 4 vCPUs (AMD EPYC).", "r²SCAN+rVV10 single point, 74 runs (spin-polarised): from 13 s (92 atoms, 9 k-points) to 67 s (115 atoms, 16 k-points) on 16 vCPUs (AMD EPYC), summing to 39 min.", "PBEsol+U single point, 4 runs (23 atoms, spin-polarised): from 9 s (24 k-points, light settings) to 15 s (48 k-points) on 4 vCPUs (Intel Xeon), summing to 48 s.", "PBEsol+U search for the lowest filling of the orbitals, 2 runs (23 atoms, 12 k-points, spin-polarised, light settings): 9 to 19 s each on 4 vCPUs (Intel Xeon).", "PBEsol+U relaxation, 3 runs (23 atoms, spin-polarised): from 8 s (45 k-points, 2 steps) to 25 s (48 k-points, 12 steps) on 16 vCPUs (AMD EPYC), summing to 52 s.", "PBEsol+U single point with band energies, 3 runs (23 atoms, 144 k-points, spin-polarised): from 10 s (bands at 27 k-points) to 17 s (bands at 100 k-points) on 16 vCPUs (AMD EPYC), summing to 39 s.", "PBEsol+U DFPT permittivity and Born charges with their ground state (23 atoms, 60 k-points, further k-points of its own for the field's response, spin-polarised): 88 s on 16 vCPUs (AMD EPYC).", "phono3py and FourPhonon, phonon Boltzmann transport with three-phonon scattering and randomly sampled four-phonon processes, after a fit of force constants to given forces (23 atoms, 294 three-phonon q-points): 5.7 min on 16 vCPUs (AMD EPYC).", "Together these used 13 vCPU-hours."]}}